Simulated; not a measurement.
{"formula": "YMgRhSi2", "space_group": "C2/m", "property": "optical response and colour of a metal", "method": {"name": "r²SCAN", "program": "dft", "known_error": "In our tests on 21 metals, its reflectance near 633 nm missed the measured one by 4 percentage points in the median, but by 19 to 28 in copper, TiN and AuAl₂, and in an earlier test by 38 in VN."}, "notes": ["The spectrum is that of independent particles, without local fields or spin–orbit coupling. The free electrons' damping isn't calculated, but taken as 0.1 eV. The transitions between bands are smeared by 0.1 eV, and their lifetimes, which would smooth peaks and dips, are left out.", "A reflectance is a flat surface's at normal incidence, and the colour is that of its mirror reflection in daylight. They and ε are means over polarisations. The film is free-standing and has that mean ε, and the sunlight is AM1.5G. The sphere is far smaller than the wavelength, and a value for a range is a mean over photon energy.", "The lowest plasmon is taken as the first energy at which ε₁ rises through zero with an ε₂ under 2, or under 5 if that zero is sharp. The strongest peak of energy loss can lie far higher. Over 8 eV ε₁ often grazes zero, so the plasmon can be many eV wide, and another zero could have counted. Its energy hasn't been tested against measurement."], "values": {"unscreened_plasma_energy_of_free_electrons_eV": 3.02, "least_unscreened_plasma_energy_over_polarisations_eV": 1.87, "polarisation_of_plasmon_and_onset": "in the direction in which the crystal conducts best", "lowest_plasmon_eV": 15.98, "interband_onset_eV": null, "reflectance_percent": {"450 nm": 47, "550 nm": 48, "633 nm": 48, "650 nm": 48}, "permittivity_at_633_nm": {"ε1": 5.5, "ε2": 18}, "interband_ε2": {"0.5 eV": 34, "0.75 eV": 29, "1 eV": 25, "1.25 eV": 19, "1.5 eV": 17, "2 eV": 18, "3 eV": 13, "5 eV": 8.5}, "colour_CIELAB": {"L*": 75, "a*": -2, "b*": 1, "C*": 2}, "sunlight_absorbed_by_an_opaque_piece_percent": 50, "daylight_through_a_10_nm_film_percent": 25, "width_of_hyperbolic_range_eV": 0.0, "absorption_of_a_small_sphere_in_water_um2_per_um3": {"400 to 700 nm": 14, "700 to 1350 nm": 5.8}, "mean_interband_ε2_from_800_to_2500_nm": 24}, "structure": {"cell": {"a": 10.461, "b": 4.174, "c": 9.887, "beta": 121.48}, "sites": [["Y", "4i", 0.0186, 0, 0.1916], ["Mg", "4i", 0.1753, 0, 0.6072], ["Rh", "4i", 0.2734, 0, 0.1246], ["Si", "4i", 0.3584, 0, 0.9372], ["Si", "4i", 0.4914, 0, 0.6165]], "relaxed_in": "r²SCAN", "starting_structure": "a calculated one from the Open Quantum Materials Database"}, "ground_state": {"method": "r²SCAN", "program": "dft", "energy_above_hull_meV_per_atom": 107, "magnetic_order": "none"}, "notes_on_the_results": {"notes": ["The free electrons' plasma energy is 3.02 eV (3.5 along b, 3.4 at 12° from a and 1.9 at 19° from c). The plasmon is given for light polarised in the direction in which the crystal conducts best. That polarisation's ε₁ first rises through zero at 1.35 eV, but with an ε₂ of 17 that is too damped to count as a plasmon. The lowest zero that is sharp, or has little loss, is the plasmon at 15.98 eV.", "For light polarised in the direction in which the crystal conducts best, the ε₂ of the transitions between bands is already over 1 at 0.3 eV, the lowest energy that is looked at, so no onset is given. A clear window, in which it stays under 1 just above the plasmon, is looked for only where the plasmon lies under 5 eV.", "The absorption of a small sphere of it in water has no strong, clear peak between 0.5 and 5 eV, but rises to 61 μm² per μm³ by 5 eV. The sphere's plasmon needs ε₁ near −3.5 and a small ε₂.", "From 0.3 eV, the lowest energy that is looked at, to 1.34 eV, ε₁ is negative for one polarisation and positive for another, and that is the widest of several such stretches. But to count as hyperbolic it has to be larger in size than ε₂ in both, and no such range is 0.05 eV wide. Within that stretch it comes nearest at 0.49 eV, where ε is −27 + 48i at 6° from a and 17 + 29i nearly perpendicular to the ab plane."]}, "run_times": {"this_property": ["r²SCAN single point with independent-particle optics (10 atoms, 384 k-points, 192-point k-mesh for the optics, 121 bands, k·p interpolation between the k-points): 45 s on 16 vCPUs (Intel Xeon)."]}}